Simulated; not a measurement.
{"step": "MoO(NH2)Cl2* + H* → MoO(NH2)Cl* + HCl*", "face": "β-Mo₂N(001)", "about": "Part of a network of reactions for the thermal atomic layer deposition of Mo2N on itself. The slab was cut from the crystal at rev-vdW-DF2's lattice (a = 4.244, c = 7.987 Å), and is 10.3 Å thick, with its lowest 67% of atoms held and Mo and N outermost. In rev-vdW-DF2 it had the lowest surface energy of 12 endings with the film's own formula, of 8 low-index faces that aren't polar, each in its smallest cell. In rev-vdW-DF2's tests of this slab with Cl, CO and an adatom, a finer k-mesh than the energies' moved an energy of adsorption by up to 0.03 eV (1.3%), a wider cell (where the site was the same) by 0.01 eV (0.4%), and more held layers by 0.01 eV (0.6%), where the percentages are of those energies' mean size. In rev-vdW-DF2 3.5% of the bulk crystal's phonon modes are imaginary, down to 125i cm⁻¹, so it may distort, though this slab didn't. By that functional's static energies this ending would take up more N wherever the film is stable, so a lone fragment here binds to a face that would probably be partly covered. Vibrations are taken on a rigid slab, so by the reduced mass the stretch of a bond to one of its N, other than H's, can be a quarter or more too low. The film is taken to be this form of the crystal, though it may grow in another, or be amorphous.", "method": "Plane-wave PAW DFT in our DFT code. rev-vdW-DF2 made the structures and vibrations, from starts that learned potentials proposed, and r²SCAN+rVV10, optB88-vdW and RPBE are single points on those structures. optB88-vdW is close kin to rev-vdW-DF2, so their agreement shows little, and RPBE has no dispersion, so it binds large fragments too weakly. A star marks what is adsorbed. Each fragment is alone in its cell on a clean face, where a film that grows is crowded and rough. Energies are electronic, with no zero-point energy unless they say so. The slab is Mo72N36, with its lowest 72 atoms held, in a cell of 1.08 nm² by 25 Å, with a dipole correction. Its k-mesh is 2×2 shifted for structures and 3×3 shifted for energies, which are extrapolated from a Gaussian smearing of 0.2 eV. Each energy had a search for lower electronic states. rev-vdW-DF2's also tested for a magnet, and the other methods have spin only where it found one. Wavenumbers are with the slab held still, so by the reduced mass the stretch of a bond to one of its atoms is too low, by up to about half where that atom is much the lighter. Reactants and products are each at their lowest found, and apart, from runs that aren't among those timed here. Atoms count as bonded within 1.22 times the sum of their covalent radii plus 0.1 Å, and hollows of different stacking aren't told apart.", "search": "The learned potential PET-MAD began 36 scans and 80 guesses with the bonds half made, and refined the lowest. Another learned potential climbed from 32 copies of the lowest tops. DFT tried 2 of the lowest paths, and a lower one may exist. Moves between sites and conformers are taken to be faster than the step. One calculator jumped between all these structures, which is the likely cause of any warning on its trajectory's energy.", "known_errors": ["Against 15 barriers of small molecules on Ru, Rh, Ir and NiAl, derived from measurements (three are those of functionals that match molecular beams, one of them RPBE), the mean absolute error was 0.41 eV (46% of the mean size) in rev-vdW-DF2, 0.50 (55%) in r²SCAN+rVV10, 0.35 (39%) in optB88-vdW and 0.16 (18%) in RPBE. On average rev-vdW-DF2 put the 7 from the gas 0.56 eV (77%) too low, the 5 splittings on the surface 0.29 eV (31%) too low and the 3 recombinations 0.28 eV (22%) too high. In rev-vdW-DF2, 29 differences between them of over 0.2 eV (0.87 on average) were 58% off, and 86% had the right sign. So rev-vdW-DF2 missed our pass mark (0.2 eV and 25%, with differences under 50% off and 85% right in sign). RPBE met it. Trends between faces are barely tested. No measured case had a halogen, a precursor or a large ligand, or was on Mo or a silicide.", "In all 26 whole reactions that were checked against tabulated enthalpies (of metal halides, carbonyls and RuO₄), all four methods put the way from the gaseous precursor to the film too far uphill, by a mean 1.6 to 1.9 eV a molecule (47% to 57% of the mean size). Their spread doesn't show this error, and how it's shared among the steps is unknown.", "A random 162 steps were searched again on PET-MAD alone, about three times as hard and from another seed. In rev-vdW-DF2 its top was over 0.1 eV lower (about 14% of a typical barrier) in 24, and that much higher in 11. Only 10 of the lower ones were converged saddles that lead to the products, and those were at most 0.5 eV lower.", "As a test of the program alone, VASP made r²SCAN+rVV10 single points on the same structures for 1099 steps of smaller fragments without spin. Its barriers differed from our DFT code's by a mean 0.004 eV (0.6% of their mean size), and by at most 0.03."], "outcome": "On the lowest proposed path DFT couldn't converge this step's saddle, so the barrier is only an estimate, which may be too high or too low. The top is no stationary point: DFT relaxed it with its reacting coordinates held where PET-MAD's path was highest, and with springs on any other bond within the adsorbate that was about to part. ", "reaction_energy_eV": {"rev-vdW-DF2": 2.27, "r²SCAN+rVV10": 2.31, "optB88-vdW": 2.24, "RPBE": 2.09, "range": "0.22 eV, 10% of their mean size (0.07 eV without RPBE)", "signs": "agree"}, "in_rev-vdW-DF2": {"apart": {"MoO(NH2)Cl2*": "Mo to 4 Mo; Cl to 1 Mo (×2); N to 1 Mo; O to 1 Mo", "H*": "H to 4 Mo", "MoO(NH2)Cl*": "Mo to 4 Mo; Cl to 1 Mo; N to 1 Mo; O to 1 Mo", "HCl*": "Cl to 1 Mo"}, "at_the_top": {"bonds_to_the_slab_Å": {"Mo1–Mo(s)": [2.54, 2.66, 2.96, 2.98], "Cl2–Mo(s)": [2.53], "Cl3–Mo(s)": [2.66], "N4–Mo(s)": [2.11], "O7–Mo(s)": [2.04]}, "own_bonds_Å": {"Mo1–Cl2": 2.46, "Mo1–N4": 2.16, "N4–H5": 1.03, "N4–H6": 1.02, "Mo1–O7": 1.83, "Cl3–H8": 1.28}, "bader_charge_e": -0.94, "bader_charges_e": {"Mo1": 1.07, "Cl2": -0.62, "Cl3": -0.27, "N4": -1.15, "H5": 0.37, "H6": 0.36, "O7": -0.98, "H8": 0.28}, "work_function_eV": {"clean": 4.15, "with_it": 3.85}, "d_band_centre_of_the_bonded_atoms_when_clean_eV": -0.31, "largest_move_of_a_slab_atom_Å": 0.22, "wavenumbers_cm-1": "437i 123i 48 95 106 121 145 174 181 193 220 236 288 391 407 466 627 693 694 772 1472 2904 3334 3452", "structure_Å": "Mo1 0.00 0.00 1.60; Cl2 -1.73 1.59 2.32; Cl3 0.99 4.54 2.40; N4 -1.56 -1.45 1.91; H5 -1.06 -2.28 2.26; H6 -2.30 -1.19 2.56; O7 1.24 -1.33 1.78; H8 1.46 5.72 2.52; Mo(s) 0.99 1.41 -0.27; Mo(s) -1.86 -1.50 -0.18; Mo(s) -1.90 1.39 -0.20; Mo(s) 1.09 -1.59 -0.23; Mo(s) 1.07 4.52 -0.26"}}, "doubts": ["Some of these results are doubtful; see the notes after them."], "notes_on_the_results": {"doubts": ["The top had the program's warning on its electronic state: density in vacuum."]}, "run_times": ["a search for a fragment's poses with the learned potential PET-MAD (115 atoms): 1,462 s on 16 vCPUs (Intel Xeon).", "a search for a step's saddles with the learned potential PET-MAD (116 atoms): 4,389 s on 16 vCPUs (AMD EPYC).", "rev-vdW-DF2 search for a saddle and its ends in our DFT code, with the learned potential PET-MAD choosing the steps (116 atoms): 3,120 s on 16 vCPUs (AMD EPYC).", "rev-vdW-DF2 relaxation of a slab in our DFT code (108 atoms): 56 s on 16 vCPUs (AMD EPYC).", "rev-vdW-DF2 single point on a slab in our DFT code, with a search for lower electronic states, 3 runs (108 to 116 atoms): 35 to 812 s each on 16 vCPUs (AMD EPYC, Intel Xeon).", "r²SCAN+rVV10 single point on a slab in our DFT code, with a search for lower electronic states, 2 runs (108 to 116 atoms): 332 to 454 s each on 16 vCPUs (AMD EPYC, Intel Xeon).", "optB88-vdW single point on a slab in our DFT code, with a search for lower electronic states, 2 runs (108 to 116 atoms): 107 to 247 s each on 16 vCPUs (AMD EPYC, Intel Xeon).", "RPBE single point on a slab in our DFT code, with a search for lower electronic states, 2 runs (108 to 116 atoms): 180 to 214 s each on 16 vCPUs (Intel Xeon).", "searches for saddles and their ends with a learned potential, and not DFT (116 atoms): 35 s on one shared H100.", "rev-vdW-DF2 force constants of an adsorbate by finite differences in our DFT code, 2 runs (116 atoms): 481 to 824 s each on 16 vCPUs (AMD EPYC)."]}